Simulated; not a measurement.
{"formula": "Tb3FeAlS7", "space_group": "P6_3", "property": "effective masses", "method": {"name": "r²SCAN without spin–orbit coupling or phonons, as the bare bands' conductivity masses, averaged over each edge's carriers at 300 K", "program": "Our DFT code and BoltzTraP2 26.3.1", "known_error": "We have no test on magnets or on bands as narrow as its electrons' and holes', whose masses depend strongly on the functional, and whose real carriers often hop as small polarons."}, "notes": ["A carrier's mass is the harmonic mean over directions.", "The distance to the next band is the least at one k-point, among the states within 0.1 eV of the edge.", "The masses are averaged over magnetic domains.", "Real 4f levels, which are left out, can lie within the gap, and then take the place of a band edge.", "The moments are held in their order, which a real crystal may have lost at 300 K. Another order, even of nearly the same energy, can halve or double a heavy mass.", "Values are capped at 50 mₑ. A heavier mass is only rough, and the interpolation's noise can make it far too light.", "The remaining notes are on the crystal's structure and ground state.", "Tb is calculated as trivalent, with its 4f electrons held in the core, so their moment and levels are left out. Its PAW file is pslibrary's, regenerated with an added f projector that was set by agreement with VASP.", "r²SCAN can choose the wrong magnetic order, or give one to a crystal that really has none."], "caution": "Some of these results are doubtful; see the notes after them.", "values": {"electron_mass_mₑ": 5.4, "electron_masses_by_direction_mₑ": {"in the ab plane": "over 50", "along c": 1.9}, "electron_density_of_states_mass_mₑ": 7.0, "effective_density_of_conduction_states_at_300_K_per_cm3": 4.6e+20, "conduction_bottom_at": "L", "distance_to_the_next_conduction_band_of_its_spin_eV": 0.21, "hole_mass_mₑ": 4.1, "hole_masses_by_direction_mₑ": {"in the ab plane": 12, "along c": 1.8}, "hole_density_of_states_mass_mₑ": 4.0, "effective_density_of_valence_states_at_300_K_per_cm3": 2e+20, "valence_top_at": "M", "distance_to_the_next_valence_band_of_its_spin_eV": 0.8}, "structure": {"cell": {"a": 9.633, "c": 6.147}, "sites": [["Tb", "6c", 0.1542, 0.3776, 0], ["Fe", "2a", 0, 0, 0.1731], ["Al", "2b", "1/3", "2/3", 0.5761], ["S", "2b", "1/3", "2/3", 0.2133], ["S", "6c", 0.1018, 0.2374, 0.4138], ["S", "6c", 0.0914, 0.5698, 0.7296]], "relaxed_in": "r²SCAN", "starting_structure": "a calculated one from the Materials Project"}, "ground_state": {"method": "r²SCAN", "program": "our DFT code", "energy_above_hull_meV_per_atom": 13, "magnetic_order_without_4f_moments": "antiferromagnetic", "kind_of_order_is_decided_in_this_method": false}, "notes_on_the_results": {"notes": ["Electrons, whose edge lies at L: 58 mₑ in the ab plane and 1.91 along c, with a harmonic mean of 5.38. Their density-of-states mass, with all bands and valleys, is 7.00 mₑ. At the edge's own wavevector, the next band of its spin lies 0.32 eV higher. Among the states within 0.1 eV of the edge, that vertical distance falls to about 0.21 eV.", "The gap of these bands, 0.71 eV, is well under HSE06's, 2.49, but HSE06 can overstate the gaps of such compounds, so either may be the nearer.", "The remaining notes are on the crystal's structure and ground state.", "The crystal's relaxation moved far from the starting structure.", "The magnetic order is undecided, since the states that were compared may fill their orbitals differently.", "A distortion to a lower symmetry strains the crystal by up to 0.5% and shifts atoms by up to 0.04 Å, which is averaged out in the structure that is given.", "Without a U, the gap in r²SCAN of a compound with moments on an open d shell can be several times too narrow."]}, "run_times": {"this_property": ["Our DFT code, r²SCAN single point with band energies, 6 runs (24 atoms, 80 k-points, spin-polarised): from 91 s (bands at 1 k-point) to 4.0 min (bands at 320 k-points) on 16 vCPUs (AMD EPYC), summing to 18 min.", "BoltzTraP2, band interpolation and Boltzmann transport (24 atoms, 6 bands, 581 irreducible k-points): 6 s on 4 vCPUs (AMD EPYC).", "Together these used 4.7 vCPU-hours."]}}